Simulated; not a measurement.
{"formula": "Zr0.75Ce0.25O2", "space_group": "P2_1/c", "property": "random alloy", "of": {"alloy": "Zr1-xCexO2", "x": 0.25}, "method": {"name": "r²SCAN on a special quasirandom cell of 120 atoms, at 0 K and without the entropy of mixing; the gap is HSE06's without spin–orbit coupling, self-consistent on one k-point, plus what a dense mesh adds in the end members, and with degenerate band edges averaged", "program": "The DFT code, and icet 4.0 for the arrangement", "known_error": "In our three tests on gaps that end in an empty f level, HSE06 without spin–orbit coupling lay 0 to 1.1 eV above the measured optical gap."}, "notes": ["Those differ slightly, which adds to the error of any difference between the runs, and can by itself fail a check.", "The distances are means over each shared site's 7 nearest atoms.", "The formation energy is relative to ω-Zr (lower in r²SCAN than its usual form), fcc Ce and O₂ molecules.", "Coordinates of k are in the reciprocal axes of the conventional cell."], "caution": "Some of these results are doubtful; see the notes after them.", "values": {"band_gap_eV": 3.74, "band_gap_with_spin_orbit_eV": 3.62, "gap_type": null, "bowing_at_this_x_eV": null, "end_members_gaps_in_this_structure_eV": {"ZrO2": 5.21}, "mixing_energy_meV_per_atom": 53.1, "interaction_parameter_eV_per_shared_site": 0.85, "formation_energy_eV_per_atom": -3.683, "density_g_per_cm3": 6.02, "volume_Å3_per_atom": 12.45, "volume_above_vegards_law_percent": 2.0, "mean_nearest_neighbour_distances_Å": {"Zr–O": 2.18, "Ce–O": 2.29}}, "structure": {"cell": {"a": 5.272, "b": 5.248, "c": 5.458, "beta": 98.37}, "sites": [[{"Zr": 0.75, "Ce": 0.25}, "4e", 0.2293, 0.0357, 0.2854], ["O", "4e", 0.0406, 0.7478, 0.5276], ["O", "4e", 0.4493, 0.205, 0.6187]], "relaxed_in": "r²SCAN", "starting_structure": "one between the relaxed ZrO2 and CeO2, both begun in the structure of ZrO2, which is a measured one from the Crystallography Open Database"}, "ground_state": {"method": "r²SCAN", "program": "dft", "energy_above_hull_meV_per_atom": 53}, "notes_on_the_results": {"notes": ["The conduction bottom has only 10% of its weight near k = (0.45, 0, 0.14), unlike an end member's, so the gap counts as neither direct nor indirect. It may be narrower in a larger cell.", "The gap with spin–orbit coupling is HSE06's, less the 0.12 eV that the coupling takes from r²SCAN's gap in this cell.", "The bowing has no value, since the end members' structures differ too much. Taken as they stand, the gaps would give 6.19 eV.", "That figure is of the gap near k = (0.45, 0, 0.14), which is 5.26 eV in ZrO2 and 3.84 in CeO2.", "In the form that it relaxes to, CeO2 has a gap of 3.52 eV.", "CeO2 relaxes far from this structure, into space group Fm-3m, and the mixing energy and Vegard's law are taken from that form.", "The structure is the supercell's average, in ZrO2's symmetry, and the atoms lie up to 0.27 Å from its sites. A learned potential took the relaxation's first steps, and DFT finished it.", "Another structure of this formula, one from the Materials Project in space group C2/c, lies 11 meV per atom below the crystal. That structure has a formation energy of −3.694 eV per atom and 11.9 Å³ per atom, and is listed with 24 atoms in its primitive cell. On its own mesh of k-points, that structure's gap is 2.3 eV in r²SCAN."]}, "run_times": {"this_property": ["r²SCAN single point, 3 runs (12 atoms): from 8 s (80 k-points) to 20 s (280 k-points) on 4 vCPUs, summing to 39 s.", "r²SCAN relaxation (12 atoms, 72 k-points, 5 steps): 11 s on 4 vCPUs (Intel Xeon).", "r²SCAN single point with band energies (12 atoms, 72 k-points, bands at 148 k-points): 6 s on 16 vCPUs (Intel Xeon).", "r²SCAN single point with band energies, 2 runs (12 atoms, 72 k-points): 5 s (bands at 31 k-points) and 10 s (bands at 10 k-points) on 4 vCPUs (Intel Xeon).", "The learned potential PET-MAD, first guess at the structure, which DFT may not use (12 atoms): 12 s on 4 vCPUs (AMD EPYC).", "r²SCAN single point, 2 runs (12 atoms, spin-polarised): 31 s (54 k-points) and 35 s (48 k-points) on 4 vCPUs (AMD EPYC).", "r²SCAN relaxation, 3 runs (12 atoms): from 8 s (36 k-points, 2 steps) to 22 s (36 k-points, 9 steps) on 4 vCPUs (AMD EPYC), summing to 51 s.", "r²SCAN relaxation (120 atoms, 2×2×2 k-mesh, 8 steps): 1.7 min on 16 vCPUs (AMD EPYC).", "r²SCAN single point, 3 runs: from 5 s (3 atoms, 1,024 k-points) to 11 s (12 atoms, 80 k-points) on 4 vCPUs (AMD EPYC), summing to 23 s.", "r²SCAN single point with band energies, 4 runs: from 4 s (3 atoms, 6×6×6 k-mesh, bands at 69 k-points) to 6 s (12 atoms, 10 k-points, bands at 7 k-points) on 4 vCPUs (AMD EPYC), summing to 19 s.", "r²SCAN single point with band energies (120 atoms, 1 k-point, bands at 4 k-points): 22 s on 16 vCPUs (AMD EPYC).", "The learned potential PET-MAD, relaxations of the shaken end members, with the choice of their supercell (120 atoms): 98 s on 4 vCPUs (AMD EPYC).", "HSE06 single point with band energies, 2 runs (12 atoms, bands at 7 k-points): 12 s (40 k-points) and 14 s (10 k-points) on 16 vCPUs (AMD EPYC).", "HSE06 single point with band energies, 2 runs (12 atoms): 69 s (10 k-points, bands at 7 k-points) and 71 s (54 k-points, bands at 6 k-points) on 16 vCPUs (AMD EPYC).", "icet and the learned potential PET-MAD, search for a special quasirandom structure, and its relaxation to start DFT from (120 atoms): 95 s on 4 vCPUs (Intel Xeon).", "r²SCAN+SOC single point with band energies, 2 runs (12 atoms, 10 k-points, bands at 7 k-points): 11 to 13 s each on 4 vCPUs (AMD EPYC).", "r²SCAN+SOC single point with band energies (120 atoms, 1 k-point, bands at 1 k-point): 70 s on 16 vCPUs (AMD EPYC).", "HSE06 single point with unfolded bands (120 atoms, 1 k-point, bands at 4 k-points): 36 min on 16 vCPUs (AMD EPYC).", "Together these used 12 vCPU-hours.", "Its runs, timed or not, include those on its pure end members."]}}